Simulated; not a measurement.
{"series": "Ru–F pairs in conductors", "what_changes": "the host", "about": "These values are gathered from the members' own records, and the series may have further members that aren't given here. A pair of members is compared in the methods that have both. The methods disagree on it if two put it in opposite orders, each by more than any stated margin, and it's otherwise too close to tell if one is within that margin. Signs are counted likewise. A percentage is null where the mean size is within the margin. Agreement between methods doesn't show that they're right.", "quantities": [{"quantity": "the greatest binding energy among the forms calculated, positive where the two attract, in eV", "methods_and_checks": [{"for": ["Al, with Ru (in place of Al) and F (off-centre in a vacancy of Al)"], "about": "Plane-wave PAW DFT in VASP 6.6.1, at 0 K and with no zero-point energy, in one periodic supercell of the ideal crystal. The learned potential PET-MAD proposed starts, and r²SCAN relaxed them. PBEsol and RPBE are single points on those structures, scaled to each one's own volume, and might themselves prefer others. r²SCAN is corrected to a denser k-mesh, on which the other two ran self-consistently. All three share r²SCAN's correction for elastic images. Against five measured pairs of substitutional metals in Cu and Ag, r²SCAN's mean error is 0.03 eV (29%), and it missed our mark on their differences, so close members may be out of order. It binds six measured pairs with interstitial guests in Nb and Ta 8 to 80% too weakly, which met our mark for two interstitials, and missed it for an interstitial with a substitutional guest. Compounds haven't been checked. In three tests in Al and Cu, a larger cell moved r²SCAN's values by 0.001 to 0.08 eV (2 to 60%)."}, {"for": ["Cu, with Ru (in place of Cu) and F (in place of Cu)", "Mo, with Ru (in place of Mo) and F (off-centre in a vacancy of Mo)"], "about": "Plane-wave PAW DFT in VASP 6.6.1, at 0 K and with no zero-point energy, in one periodic supercell of the ideal crystal. The learned potential PET-MAD proposed starts, and r²SCAN relaxed them. PBEsol and RPBE are single points on those structures, scaled to each one's own volume, and might themselves prefer others. All three share r²SCAN's corrections for a denser k-mesh and for elastic images. Against five measured pairs of substitutional metals in Cu and Ag, r²SCAN's mean error is 0.03 eV (29%), and it missed our mark on their differences, so close members may be out of order. It binds six measured pairs with interstitial guests in Nb and Ta 8 to 80% too weakly, which met our mark for two interstitials, and missed it for an interstitial with a substitutional guest. Compounds haven't been checked. In three tests in Al and Cu, a larger cell moved r²SCAN's values by 0.001 to 0.08 eV (2 to 60%)."}], "members": [{"member": "Al, with Ru (in place of Al) and F (off-centre in a vacancy of Al)", "note": "r²SCAN's are 3.37 Å apart. Its own record lists doubts.", "r²SCAN": 0.138, "PBEsol": 0.121, "RPBE": 0.1}, {"member": "Cu, with Ru (in place of Cu) and F (in place of Cu)", "note": "r²SCAN's are 4.34 Å apart.", "r²SCAN": 0.036, "PBEsol": 0.029, "RPBE": 0.024}, {"member": "Mo, with Ru (in place of Mo) and F (off-centre in a vacancy of Mo)", "note": "r²SCAN's are 3.45 Å apart. Its own record lists doubts.", "r²SCAN": 0.423, "PBEsol": 0.381, "RPBE": 0.372}], "agreement": {"margin": 0.02, "all methods": {"on_each_member's_sign": {"agree": 3, "disagree": 0}, "on_each_pair's_order": {"agree": 3, "disagree": 0}}, "PBEsol against r²SCAN": {"on_each_member's_sign": {"agree": 3, "disagree": 0}, "on_each_pair's_order": {"agree": 3, "disagree": 0}, "mean_difference": -0.022, "mean_absolute_difference_as_percent_of_the_mean_size": 11.1, "mean_absolute_difference_in_changes_between_members_as_percent_of_their_mean_size": 9.0}, "RPBE against r²SCAN": {"on_each_member's_sign": {"agree": 3, "disagree": 0}, "on_each_pair's_order": {"agree": 3, "disagree": 0}, "mean_difference": -0.0337, "mean_absolute_difference_as_percent_of_the_mean_size": 16.9, "mean_absolute_difference_in_changes_between_members_as_percent_of_their_mean_size": 10.1}}}, {"quantity": "the binding energy of the closest form calculated (r²SCAN's lowest of any within 0.15 Å of the least distance), positive where the two attract, in eV", "methods_and_checks": [{"for": ["Al, with Ru (in place of Al) and F (off-centre in a vacancy of Al)"], "about": "Plane-wave PAW DFT in VASP 6.6.1, at 0 K and with no zero-point energy, in one periodic supercell of the ideal crystal. The learned potential PET-MAD proposed starts, and r²SCAN relaxed them. PBEsol and RPBE are single points on those structures, scaled to each one's own volume, and might themselves prefer others. r²SCAN is corrected to a denser k-mesh, on which the other two ran self-consistently. All three share r²SCAN's correction for elastic images. Against five measured pairs of substitutional metals in Cu and Ag, r²SCAN's mean error is 0.03 eV (29%), and it missed our mark on their differences, so close members may be out of order. It binds six measured pairs with interstitial guests in Nb and Ta 8 to 80% too weakly, which met our mark for two interstitials, and missed it for an interstitial with a substitutional guest. Compounds haven't been checked. In three tests in Al and Cu, a larger cell moved r²SCAN's values by 0.001 to 0.08 eV (2 to 60%)."}, {"for": ["Cu, with Ru (in place of Cu) and F (in place of Cu)", "Mo, with Ru (in place of Mo) and F (off-centre in a vacancy of Mo)"], "about": "Plane-wave PAW DFT in VASP 6.6.1, at 0 K and with no zero-point energy, in one periodic supercell of the ideal crystal. The learned potential PET-MAD proposed starts, and r²SCAN relaxed them. PBEsol and RPBE are single points on those structures, scaled to each one's own volume, and might themselves prefer others. All three share r²SCAN's corrections for a denser k-mesh and for elastic images. Against five measured pairs of substitutional metals in Cu and Ag, r²SCAN's mean error is 0.03 eV (29%), and it missed our mark on their differences, so close members may be out of order. It binds six measured pairs with interstitial guests in Nb and Ta 8 to 80% too weakly, which met our mark for two interstitials, and missed it for an interstitial with a substitutional guest. Compounds haven't been checked. In three tests in Al and Cu, a larger cell moved r²SCAN's values by 0.001 to 0.08 eV (2 to 60%)."}], "members": [{"member": "Al, with Ru (in place of Al) and F (off-centre in a vacancy of Al)", "note": "r²SCAN's are 3.37 Å apart. Its own record lists doubts.", "r²SCAN": 0.138, "PBEsol": 0.121, "RPBE": 0.1}, {"member": "Cu, with Ru (in place of Cu) and F (in place of Cu)", "note": "r²SCAN's are 2.26 Å apart.", "r²SCAN": -0.166, "PBEsol": -0.18, "RPBE": -0.21}, {"member": "Mo, with Ru (in place of Mo) and F (off-centre in a vacancy of Mo)", "note": "r²SCAN's are 2.66 Å apart. Its own record lists doubts.", "r²SCAN": 0.368, "PBEsol": 0.338, "RPBE": 0.337}], "agreement": {"margin": 0.02, "all methods": {"on_each_member's_sign": {"agree": 3, "disagree": 0}, "on_each_pair's_order": {"agree": 3, "disagree": 0}}, "PBEsol against r²SCAN": {"on_each_member's_sign": {"agree": 3, "disagree": 0}, "on_each_pair's_order": {"agree": 3, "disagree": 0}, "mean_difference": -0.0203, "mean_absolute_difference_as_percent_of_the_mean_size": 9.1, "mean_absolute_difference_in_changes_between_members_as_percent_of_their_mean_size": 3.0}, "RPBE against r²SCAN": {"on_each_member's_sign": {"agree": 3, "disagree": 0}, "on_each_pair's_order": {"agree": 3, "disagree": 0}, "mean_difference": -0.0377, "mean_absolute_difference_as_percent_of_the_mean_size": 16.8, "mean_absolute_difference_in_changes_between_members_as_percent_of_their_mean_size": 2.4}}}]}